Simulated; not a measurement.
{"formula": "Ba3Cu2Al7", "space_group": "R-3m", "property": "orbital make-up of the electronic states", "method": {"name": "r²SCAN, with Löwdin's projections of the states", "program": "our DFT code", "known_error": "In our tests on 61 crystals, our DFT code and VASP agreed within 0.05 eV on a centre and 1 point on a share nine times in ten, but another choice of orbitals often changes a share by 10 to 60% of itself, and typically moves a centre by 0.1 eV, or by 0.3 for an early metal's d and 0.7 for a metal's p."}, "notes": ["Our DFT code projects the states on free atoms' orbitals, made orthogonal by Löwdin's method, and our own script averages over energy, so counts and shares are approximate.", "A shell's centre is the mean energy of the middle 80% of its filled states, over all its element's atoms, and its marks are the means around their 10% and 90% points. Its count includes its share of the bonds, so a formally empty shell has one too.", "Energies are from the Fermi level, and states are counted down to −12 eV, or −17 for Ba 5p and Al 3p. A shell may have gaps between its marks, so its centre is a mean and needn't be a level. Weight in a distant band can pull a mark far out, and the centre too.", "Densities of states are of both spins, and are converged to about 5%, except beside narrow peaks and in dips. Those at the Fermi level are averaged over about 0.1 eV, so beside a steep edge they take in its tail.", "The rest of the states lies in shells that aren't named, such as most elements' outer s, or in no orbital, as between the atoms. Most metals' empty p shells aren't projected on, so their neighbours' counts and shares take in part of that weight.", "The empty d shell of Ba is projected on for the shares, and not for the counts.", "The d shell of Ba is wide enough to take in part of the neighbours' states, so its weight at the Fermi level can be too high.", "These states are calculated without spin–orbit coupling, which would split Ba 5p."], "structure": {"cell": {"a": 5.932, "c": 26.628}, "sites": [["Ba", "3a", 0, 0, 0], ["Ba", "6c", 0, 0, 0.1437], ["Cu", "6c", 0, 0, 0.3349], ["Al", "3b", 0, 0, 0.5], ["Al", "18h", 0.1662, 0.8338, 0.2609]], "relaxed_in": "r²SCAN", "starting_structure": "a calculated one from the Open Quantum Materials Database"}, "values": {"filled_shells": {"Ba 5p": {"electrons_per_atom": 5.9, "centre_eV": -13.41, "lower_mark_eV": -14.0, "upper_mark_eV": -12.1}, "Cu 3d": {"electrons_per_atom": 9.7, "centre_eV": -3.37, "lower_mark_eV": -4.1, "upper_mark_eV": -2.6}, "Al 3p": {"electrons_per_atom": 2.5, "centre_eV": -2.48, "lower_mark_eV": -7.3, "upper_mark_eV": -0.4}}, "states_at_the_fermi_level_per_eV_per_atom": 0.43, "mean_states_per_eV_per_atom_in_ranges_from_the_fermi_level": {"−1.5 to 0 eV": 0.57, "−0.3 to 0 eV": 0.47, "0 to 0.3 eV": 0.42, "0 to 1.5 eV": 0.35}, "shares_at_the_fermi_level_percent": {"Al 3p": 53, "Ba 5d": 28, "Cu 3d": 4, "the rest": 15}, "states_at_the_fermi_level_per_eV_per_atom_of_its_element": {"Ba 5d": 0.49, "Cu 3d": 0.097, "Al 3p": 0.39}}, "ground_state": {"method": "r²SCAN", "program": "our DFT code", "energy_above_hull_meV_per_atom": 89, "magnetic_order": "none"}, "notes_on_the_results": {"notes": ["Within 1.5 eV of the Fermi level the density of states, per eV and atom and averaged over about 0.1 eV, is highest (0.82) at −0.95 eV. It stays above half of that from −1.38 to +0.18 eV. Within 1.5 eV of the Fermi level it is lowest (0.25) at +1.00 eV."]}, "run_times": {"this_property": ["Our DFT code, r²SCAN single point with density of states, 2 runs (12 atoms, 7×7×7 k-mesh, 13×13×13 k-mesh for the density of states): 16 to 41 s each on 16 vCPUs.", "Of these, the runs added for the analysis of the shells (methods run: r²SCAN) used 11 vCPU-minutes.", "Of these, the runs added for the analysis of the Fermi level (methods run: r²SCAN) used 4.3 vCPU-minutes.", "A calculation may also rest on runs that weren't added for it."]}}